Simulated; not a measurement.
{"formula": "C6H18Cl2N2O2", "space_group": "P-1", "property": "spin–orbit splittings at the band edges", "method": {"name": "r²SCAN with spin–orbit coupling", "program": "dft", "known_error": "In our tests on 11 semiconductors with no atom heavier than tellurium, r²SCAN's split-off energies were typically 5% under the measured ones (in Carrier and Wei, arXiv:cond-mat/0403409), while its gaps are usually too narrow, and its spin splittings have had only one test against measurement (Sakano et al., arXiv:1205.3005)."}, "notes": ["The bands, and so the gap, were made self-consistent with spin–orbit coupling, with no atom moved.", "The crystal has an inversion, which with time reversal keeps every level twofold, so no band's spins are split.", "Coordinates of k are in the reciprocal axes of the conventional cell.", "The remaining notes are on the crystal's structure and ground state.", "In a crystal of molecules, the gap in r²SCAN+rVV10 was typically 35 to 45% narrower than by G₀W₀ in our tests."], "structure": {"cell": {"a": 7.88, "b": 8.966, "c": 8.942, "alpha": 117.4, "beta": 105.63, "gamma": 98.33}, "sites": [["C", "2i", 0.1224, 0.2587, 0.1274], ["C", "2i", 0.1738, 0.4418, 0.2915], ["C", "2i", 0.1975, 0.0761, 0.8655], ["C", "2i", 0.2383, 0.3973, 0.9795], ["C", "2i", 0.2847, 0.5743, 0.1507], ["C", "2i", 0.3129, 0.0724, 0.7535], ["H", "2i", -0.0198, 0.217, 0.0316], ["H", "2i", 0.0494, 0.036, 0.7857], ["H", "2i", 0.099, 0.358, 0.8803], ["H", "2i", 0.0764, 0.4421, 0.3579], ["H", "2i", 0.1815, 0.3936, 0.6171], ["H", "2i", 0.1414, 0.1638, 0.1697], ["H", "2i", 0.186, 0.2062, 0.4769], ["H", "2i", 0.1223, 0.8268, 0.5338], ["H", "2i", 0.2227, 0.9907, 0.9199], ["H", "2i", 0.271, 0.674, 0.1149], ["H", "2i", 0.2823, 0.1511, 0.6927], ["H", "2i", 0.3149, 0.4796, 0.3897], ["H", "2i", 0.321, 0.8138, 0.6467], ["H", "2i", 0.3384, 0.4042, 0.9177], ["H", "2i", 0.3178, 0.8932, 0.508], ["H", "2i", 0.3849, 0.2897, 0.1111], ["H", "2i", 0.4286, 0.615, 0.2455], ["H", "2i", 0.461, 0.1182, 0.8344], ["O", "2i", 0.1115, 0.2673, 0.5421], ["O", "2i", 0.1618, 0.5695, 0.2402], ["N", "2i", 0.2467, 0.2576, 0.0265], ["N", "2i", 0.2656, 0.889, 0.6002], ["Cl", "2i", 0.3057, 0.0288, 0.3314], ["Cl", "2i", 0.3347, 0.6684, 0.7937]], "relaxed_in": "r²SCAN+rVV10", "starting_structure": "a measured one from the Crystallography Open Database"}, "values": {"r²SCAN_gap_without_the_coupling_eV": 6.0, "r²SCAN_gap_with_the_coupling_eV": 5.99, "valence_top_at": "zone-boundary point k = (0.5, 0, −0.5)", "conduction_bottom_at": "Γ", "valence_spin_splitting_meV": 0, "valence_spin_splitting_coefficient_α_eV_Å": 0, "conduction_spin_splitting_meV": 0, "conduction_spin_splitting_coefficient_α_eV_Å": 0}, "ground_state": {"method": "r²SCAN+rVV10", "program": "dft", "energy_above_hull_meV_per_atom": 132, "magnetic_order": "none"}, "notes_on_the_results": {"notes": ["Without the coupling, neither edge is a threefold level that lies clear of the other bands, so no split-off energy is given.", "The remaining notes are on the crystal's structure and ground state.", "Its volume ends 5% smaller than in the measured structure from which it began. The calculation leaves out thermal and zero-point expansion."]}, "run_times": {"this_property": ["r²SCAN single point, 2 runs (60 atoms): 8 s (3×3×3 k-mesh) and 18 s (96 k-points) on 16 vCPUs (AMD EPYC).", "r²SCAN single point with band energies, 2 runs (60 atoms, 3×3×3 k-mesh): 9 s (bands at 15 k-points) and 22 s (bands at 93 k-points) on 16 vCPUs (AMD EPYC).", "r²SCAN+SOC single point with band energies (60 atoms, 3×3×3 k-mesh, with a search for the band edges over many further k-points): 55 s on 16 vCPUs (Intel Xeon).", "Together these used 30 vCPU-minutes."]}}